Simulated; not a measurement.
{"formula": "Cu2CdGeSe2S2", "space_group": "C2", "property": "point defect", "of": {"defect": "F on S's site"}, "method": {"name": "DD-RSH-CAM supercell at one k-point, with the atoms held where r²SCAN left them after a search in PBEsol, and corrected for its size", "program": "VASP 6.6.1, with our DFT code for the band gap and the permittivities, our DFT code for the step to the valence-band top, and pydefect 0.10.1 for the correction", "known_error": "Seventeen donors' levels were 0.19 eV from measured ones on average, but the six deeper than 0.1 eV were 0.4 off and the worst 1.7. Any check of this hybrid's levels against measurement, here or in the notes, used r²SCAN's step from the supercell's highest filled level to the valence-band top. None was repeated with the hybrid's own step, which is used here. That step is calculated in our DFT code, and is taken to be the same in VASP."}, "notes": ["Those differ slightly, which adds to the error of any difference between the runs, and can by itself fail a check.", "Only the nearest neighbours are listed, so longer bonds may be left out.", "The remaining notes are on the crystal's structure and ground state.", "r²SCAN puts Cu's and Ag's filled d levels too high, so such a compound's gap is typically 0.6 to 1.1 eV too narrow, and can close."], "caution": "Some of these results are doubtful; see the notes after them.", "values": {"host_band_gap_eV": 1.64, "stable_charges": [1, -1], "transition_levels": [{"charges": "+1/-1", "above_valence_band_eV": 1.25, "below_conduction_band_eV": 0.38}]}, "structure": {"cell": {"a": 12.092, "b": 5.626, "c": 5.64, "beta": 117.02}, "sites": [["Cu", "4c", 0.2505, 0, 0.2798], ["Cd", "2a", 0, 0.4955, 0], ["Ge", "2b", 0, 0.015, 0.5], ["Se", "4c", 0.1381, 0.7775, 0.8663], ["S", "4c", 0.1313, 0.2344, 0.4021]], "relaxed_in": "r²SCAN", "starting_structure": "a calculated one from the Open Quantum Materials Database"}, "ground_state": {"method": "r²SCAN", "program": "our DFT code", "energy_above_hull_meV_per_atom": 12, "magnetic_order": "none"}, "notes_on_the_results": {"notes": ["Charges from +1 to −1 were calculated, in a supercell of 48 atoms whose images lie 10.4 Å apart. There, at one mean-value k-point, away from Γ, VASP relaxed eleven defect structures with PBEsol, and then, with r²SCAN, the best at each charge that the defect held. A relaxation stops, often at its first step in the second functional, once it is predicted to gain under 4 meV more in the first or 8 meV in the second, and that gain is counted. One that runs out of steps may have up to 50 meV left. The size correction (after Kumagai and Oba) uses a static permittivity of 11.2 to 11.5 by axis, from our DFT code's perturbation theory with r²SCAN. That functional gives this crystal a direct gap of only 0.44 eV, so the permittivity is a rough one, from a coarse k-mesh that avoids the points of high symmetry.", "VASP then ran DD-RSH-CAM on three of the defect's structures and on the perfect cell, with the atoms held. Those are the states that were stable in r²SCAN or might become so, and the hybrid hasn't tested any other charge. The valence-band top is the perfect cell's highest level, moved by DD-RSH-CAM's own step from its k-point to the true top, and the gap of 1.6 eV is DD-RSH-CAM's by our DFT code. The step from the perfect cell's highest filled level to the valence-band top is 0.22 eV, by two DD-RSH-CAM runs in our DFT code on r²SCAN's structures: the perfect supercell at its one k-point, and the crystal's own cell on a k-mesh. Having only one k-point shifts that level, usually downwards through the exact exchange, and counting the step from it cancels that error. DD-RSH-CAM's share of exact exchange falls from 100% at short range to 10% at long range, which is the inverse of the crystal's electronic permittivity, and is half way between at 0.4 Å. In our tests DD-RSH-CAM gives Cu₂O its measured gap, but makes those of CuCl, CuBr and CuI 0.5 to 0.8 eV too wide.", "As the Fermi level rises through the gap, the defect's charge goes from +1 to −1. (+1/−1) lies 1.25 eV above the valence-band top and 0.38 eV below the conduction-band bottom. It takes more than one electron at once (negative U), and there the charge 0 lies 0.37 eV higher by a hydrogen-like estimate.", "Counting from the valence-band top, the study from r²SCAN's energies, in HSE06's gap of 1.2 eV, has (+1/−1) at 0.84 eV. That puts (+1/−1) 0.36 eV below HSE06's conduction-band bottom.", "At a charge of +1, it has 1 Ge at 1.84 Å and 1 Cd at 2.45 Å, where S had 2 Cu at 2.28 Å, 1 Ge at 2.27 Å and 1 Cd at 2.56 Å (of which 2 Cu are now 3.47 to 3.49 Å away), and lies 0.8 Å off the site, and 2 Cu atoms have moved 0.7 Å away from the defect's site. At a charge of −1, it has 2 Cu at 2.17 to 2.20 Å and 1 Cd at 2.24 Å, where S had 2 Cu at 2.28 Å, 1 Ge at 2.27 Å and 1 Cd at 2.56 Å (of which 1 Ge is now 2.92 Å away), and lies 0.9 Å off the site.", "At a charge of +1, DD-RSH-CAM leaves a force of 0.8 eV/Å, net of any in the perfect cell, on an atom, so that state might gain up to some tenths of an eV by relaxing."]}, "run_times": {"this_property": ["Our DFT code, r²SCAN DFPT permittivity and Born charges with their ground state (8 atoms, 240 k-points, further k-points of its own for the field's response): 2.0 min on 16 vCPUs (AMD EPYC).", "Our DFT code, RPA@r²SCAN dielectric matrix at one q-point with its ground state (8 atoms, 4 k-points, 713 empty bands, 150 eV screening cutoff): 16 s on 16 vCPUs (AMD EPYC).", "Our DFT code, DD-RSH-CAM single point (8 atoms, 5×5×5 k-mesh): 2.5 min on 16 vCPUs (AMD EPYC).", "Our DFT code, DD-RSH-CAM's screened stand-in single point with band energies (8 atoms, 5×5×5 k-mesh, bands at 2 k-points): 4.4 min on 16 vCPUs (AMD EPYC).", "Our DFT code, r²SCAN single point (8 atoms, 60 k-points): 11 s on 4 vCPUs (Intel Xeon 6975P-C).", "Our DFT code, HSE06 single point with band energies (8 atoms, 5×5×5 k-mesh, bands at 2 k-points): 2.0 min on 16 vCPUs (AMD EPYC).", "Our DFT code, r²SCAN single point with band energies (8 atoms, 5×5×5 k-mesh, bands at 4 k-points): 14 s on 4 vCPUs (AMD EPYC).", "Our DFT code, r²SCAN DFPT permittivity and Born charges with their ground state (8 atoms, 48 k-points): 1.8 min on 16 vCPUs (AMD EPYC).", "Our DFT code, r²SCAN DFPT Γ-point phonons with their ground state (8 atoms, 48 k-points): 12 min on 16 vCPUs (AMD EPYC).", "pydefect, finite-size charge corrections, 14 runs: 2 to 3 s each on 4 vCPUs, summing to 33 s.", "Our DFT code, DD-RSH-CAM single point of the perfect supercell for the step to the valence-band top (48 atoms, 1 k-point): 43 s on 16 vCPUs (Intel Xeon).", "Our DFT code, DD-RSH-CAM single point with band edges for the step to the valence-band top (8 atoms, 125 k-points): 44 s on 16 vCPUs (Intel Xeon).", "Its runs, timed or not, include those on the perfect crystal, and the semilocal search for the defect's structures."]}}